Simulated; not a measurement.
{"formula": "Ba2YBiO6", "space_group": "R-3", "property": "relaxed structure and formation energy", "method": {"name": "r²SCAN", "program": "dft", "known_error": "On oxides and halides in our tests, it missed measured formation enthalpies by 0.07 eV per atom and volumes by 1% on average. Its competing phases and elements may have used any of our builds. Put on one zero, their energies agreed within 0.13 meV per atom in nine of ten, but about one magnetic run in fifty ended in another state."}, "notes": ["A learned potential took the relaxation's first steps, and DFT finished it. No distortion of lower symmetry was looked for, except any that an order of spins or orbitals brings, so the crystal may be unstable against one.", "The values with spin–orbit coupling rest on a further run, with no atom moved. All the others leave it out. In our tests on four compounds of Pb, formation energies lay 0.12 eV per atom below measured enthalpies on average without the coupling, and 0.03 below with it.", "The hull is built from a list of measured and predicted phases of these elements, in the same method. Most of those were relaxed by a learned potential and then loosely by DFT, which in a few left the potential's cell as it was.", "In our tests the cohesive energies of 22 transition metals missed by 0.4 eV per atom on average, and a compound carries its elements' errors in proportion.", "Without spin–orbit coupling, which lowers free atoms of Tl, Pb, Bi and Po, the cohesive energy is too high.", "The formation energy is relative to bcc Ba, hcp Y (ferromagnetic in r²SCAN, unlike the real metal; the moments lower that metal by about 40 meV per Y atom), rhombohedral Bi and O₂ molecules.", "The gap in r²SCAN is typically 20 to 30% too narrow, by our tests."], "structure": {"cell": {"a": 6.09, "c": 14.818}, "sites": [["Ba", "6c", 0, 0, 0.2505], ["Y", "3a", 0, 0, 0], ["Bi", "3b", 0, 0, 0.5], ["O", "18f", 0.011, 0.4622, 0.2479]], "relaxed_in": "r²SCAN", "before_relaxation": {"source": "a calculated one from the Alexandria database", "space_group": "R-3", "cell": {"a": 6.174, "c": 14.997}, "sites": [["Ba", "6c", 0, 0, 0.2508], ["Y", "3a", 0, 0, 0], ["Bi", "3b", 0, 0, 0.5], ["O", "18f", 0.0097, 0.4565, 0.2485]]}}, "values": {"formation_energy_eV_per_atom": -2.674, "energy_above_hull_meV_per_atom": 0, "cohesive_energy_eV_per_atom": 5.43, "band_gap_eV": 2.75, "gap_is_direct": true, "least_direct_gap_eV": 2.75, "density_g_per_cm3": 7.0, "volume_Å3_per_atom": 15.87, "magnetic_order": "none", "formation_energy_with_spin_orbit_eV_per_atom": -2.627, "band_gap_with_spin_orbit_eV": 2.79, "least_direct_gap_with_spin_orbit_eV": 2.79, "dimensions_of_bonding": 3, "is_polar": false, "nearest_neighbours_Å": {"Bi–O": 2.1, "Y–O": 2.23, "Ba–O": 2.78}, "neighbours": {"Ba": "12 O at 2.78 to 3.31 Å [BaO₁₂ cuboctahedron]", "Y": "6 O at 2.23 Å [YO₆ octahedron]", "Bi": "6 O at 2.10 Å [BiO₆ octahedron]", "O": "1 Bi at 2.10 Å, 1 Y at 2.23 Å and 4 Ba at 2.78 to 3.31 Å"}, "shortest_distances_of_other_pairs_Å": {"Ba–Bi": 3.7, "Ba–Y": 3.71}, "lowest_mixture_of_other_formulas": [{"formula": "Ba4Bi2O9", "space_group": "P-1", "share_of_atoms": 0.75, "formation_energy_eV_per_atom": -2.152, "structure_is_by_analogy": true}, {"formula": "Y2O3", "space_group": "Ia-3", "share_of_atoms": 0.25, "formation_energy_eV_per_atom": -3.871, "structure_is_from": "the Materials Project"}], "energy_above_that_mixture_meV_per_atom": -92}, "measured": ["Measured on Ba2YBiO6 (Fm-3m): volume 15.73 Å³/atom (diffraction)."], "notes_on_the_results": {"notes": ["Through its 12 O, Ba shares faces with 6 Ba, 4 Y and 4 Bi, and corners with 12 Ba. Through its 6 O, Y shares faces with 8 Ba, and corners with 6 Bi. Through its 6 O, Bi shares faces with 8 Ba, and corners with 6 Y.", "Another structure of this formula, one built by analogy with a form of Ba₂TbBiO₆, in space group C2/m, is level with the crystal, and has nearly the same volume.", "Another structure of this formula, a measured one (COD 2002487) in space group Fm-3m, lies 6 meV per atom above the crystal.", "The relaxed crystal is itself among the listed phases, one built by analogy with a form of Ba₂LuBiO₆.", "No moments survive from a start with parallel spins.", "The band gap is direct, at the zone-boundary point k = (0, 0.5, 1). Here k is in the reciprocal axes of the conventional cell."]}, "run_times": {"relaxation_and_ground_state": ["The learned potential PET-MAD, first guess at the structure, which DFT may not use (10 atoms): 12 s on 4 vCPUs (Intel Xeon).", "r²SCAN single point, 3 runs (10 atoms): from 6 s (50 k-points) to 12 s (6×6×6 k-mesh) on 4 vCPUs (AMD EPYC), summing to 28 s.", "r²SCAN relaxation (10 atoms, 4×4×4 k-mesh, 5 steps): 11 s on 4 vCPUs (AMD EPYC).", "r²SCAN single point with band energies, 2 runs (10 atoms, 4×4×4 k-mesh): 9 s (bands at 24 k-points) and 13 s (bands at 80 k-points) on 4 vCPUs (AMD EPYC).", "r²SCAN+SOC single point with band energies (10 atoms, 50 k-points, bands at 9 k-points): 8 s on 16 vCPUs (AMD EPYC).", "Together these used 7.0 vCPU-minutes."]}}